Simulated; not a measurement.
{"formula": "Ba2Np2O7", "space_group": "Imma", "property": "Mössbauer parameters", "of": {"nucleus": "237Np"}, "method": {"name": "r²SCAN", "program": "dft", "known_error": "In our tests its isomer shifts missed 6 measured ones by 6 mm/s on average, of a range of 92."}, "notes": ["The parameters are for atoms at rest. They are calculated with harder PAW data than usual. Velocities are for the γ ray of 59.54 keV. They are calculated without the U, on the structure and in the magnetic order that r²SCAN+U gave. The coupling is eQVzz, for the ground level's tabulated quadrupole moment Q of +3886 mb (Stone, IAEA, INDC(NDS)-0833, 2021). A site's number counts its element's sites in the structure's order.", "The isomer shift is against NpAl₂, from the density at the nucleus by a straight line that is fitted to the measured shifts of 6 sites. So few sites, of which only one is in a metal, make the known error itself unsure. The one of Np(VI) was missed by 16 mm/s when it was left out of the fit. We haven't compared this nucleus's calculated couplings with measured ones.", "Spin–orbit coupling is left out, which can move the gradients at and beside Np. In our tests it moved some heavy elements' by next to nothing, and Bi's in Bi₂Se₃ by over half.", "The gradients are those of the magnetic state, whose order, uneven filling of the orbitals or slight distortion can give a site a gradient or an asymmetry that the structure's symmetry forbids.", "The remaining notes are on the crystal's structure and ground state.", "The ground state's moments on neptunium are the spins alone, without the orbital moments that spin–orbit coupling brings. The real moments on neptunium, and their order, may be quite different, or they may vanish.", "With spin–orbit coupling a gap in r²SCAN+U is usually too narrow, so it needn't be nearer the real one than the gap without.", "r²SCAN+U can choose the wrong magnetic order, or give one to a crystal that really has none."], "caution": "The crystal's structure or ground state is in some doubt; see the notes after the results.", "structure": {"cell": {"a": 8.194, "b": 11.28, "c": 8.144}, "sites": [["Ba", "4a", 0, 0, 0], ["Ba", "4c", 0.25, 0.25, 0.25], ["Np", "4b", 0, 0, 0.5], ["Np", "4d", 0.25, 0.25, 0.75], ["O", "4e", 0, 0.25, 0.8416], ["O", "8h", 0, 0.0923, 0.2882], ["O", "16j", 0.2072, 0.1205, 0.5639]], "relaxed_in": "r²SCAN+U (U = 1 eV on Np)", "starting_structure": "a guess, made by putting other elements into another crystal's structure, and relaxing or resizing it with learned potentials"}, "values": {"sites": {"Np1": {"isomer_shift_mm_per_s": -35, "quadrupole_coupling_mm_per_s": null}, "Np2": {"isomer_shift_mm_per_s": -37, "quadrupole_coupling_mm_per_s": null}}, "mean_isomer_shift_mm_per_s": -36}, "ground_state": {"method": "r²SCAN+U", "program": "dft", "energy_above_hull_meV_per_atom": 15, "magnetic_order": "ferromagnetic"}, "notes_on_the_results": {"notes": ["At Np1 the calculation gives a quadrupole coupling eQVzz of +80.66 mm/s, from Vzz = +41.2 at 56° to its shortest bond (to O) and η = 0.54, with Vzz in 10²¹ V/m².", "At Np2 the calculation gives a quadrupole coupling eQVzz of −37.55 mm/s, from Vzz = −19.2 at 51° to its shortest bond (to O) and η = 0.48, with Vzz in 10²¹ V/m².", "No quadrupole coupling is given as a value, since the f shell may be partly filled, and this calculation can't be relied on for which of its orbitals are filled.", "No hyperfine field is given, since at Np it usually comes mostly from the 5f electrons' orbital moment, which needs spin–orbit coupling.", "The remaining notes are on the crystal's structure and ground state.", "The gap depends on the magnetic order: on the k-points of the final runs in r²SCAN+U, an order with opposed spins at +2.1 meV per Np has a gap about 0.3 eV wider than the given order's.", "The electrons with a U may settle in several states, and this is the lowest that a search found in this cell."]}, "run_times": {"this_property": ["r²SCAN single point (22 atoms, 3×3×3 k-mesh, spin-polarised): 98 s on 4 vCPUs (Intel Xeon).", "r²SCAN single point (22 atoms, 5×5×5 k-mesh, spin-polarised): 71 s on 16 vCPUs (Intel Xeon).", "r²SCAN single point with electric field gradients (22 atoms, 5×5×5 k-mesh, spin-polarised, 800 eV cutoff): 2.1 min on 16 vCPUs (Intel Xeon).", "Together these used 59 vCPU-minutes."]}}